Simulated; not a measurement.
{"formula": "Mg2NiO3", "space_group": "C2/m", "property": "altermagnetism and spin splitting", "method": {"name": "r²SCAN+U (U = 2.4 eV on Ni)", "program": "dft", "known_error": "Its classing of a given order agreed with a second analysis for all 137 antiferromagnets in our tests, so it is as sure as the calculated order and structure."}, "notes": ["The remaining notes are on the crystal's structure and ground state.", "In our tests on oxides of divalent Mn or Ni, the gap in r²SCAN with a U was mostly too narrow, by up to 1.8 eV.", "r²SCAN+U can choose the wrong magnetic order, or give one to a crystal that really has none."], "values": {"is_altermagnet": false, "largest_spin_moment_within_a_sphere_μB": 1.69}, "structure": {"cell": {"a": 5.144, "b": 8.91, "c": 5.127, "beta": 109.53}, "sites": [["Mg", "2a", 0, 0, 0], ["Mg", "2d", 0, 0.5, 0.5], ["Mg", "4g", 0, 0.3317, 0], ["Ni", "4h", 0, 0.1664, 0.5], ["O", "4i", 0.2524, 0, 0.7525], ["O", "8j", 0.25, 0.3341, 0.7524]], "relaxed_in": "r²SCAN+U (U = 2.4 eV on Ni)", "starting_structure": "a calculated one from the Alexandria database"}, "ground_state": {"method": "r²SCAN+U", "program": "dft", "energy_above_hull_meV_per_atom": 7, "magnetic_order": "antiferromagnetic"}, "notes_on_the_results": {"notes": ["In the calculated order, spins are parallel out to 2.97 Å, and opposed in all of the Ni–Ni pairs at 5.13 Å and in none at 5.14 Å. The real crystal's pattern can be another.", "It isn't an altermagnet, since a translation takes one spin's atoms to the other's, which makes the two spins' bands the same at every k-point. None of the orders that were searched is one."]}}